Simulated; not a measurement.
{"formula": "La2Ru4Ge3P", "space_group": "P4mm", "property": "electric field gradients and quadrupole couplings", "method": {"name": "r²SCAN", "program": "dft", "known_error": "In our tests on 74 crystals, 83 quadrupole couplings of various elements lay typically 10% from the measured ones, and within 25% four times in five, though small ones can be far off."}, "notes": ["The gradients are for atoms at rest. Vzz is the tensor's principal value of largest size. A coupling is the size of eQVzz/h, for the isotope's tabulated quadrupole moment Q (Stone, IAEA, INDC(NDS)-0833, 2021). A site's number counts its element's sites in the structure's order."], "caution": "Some of these results are doubtful; see the notes after them.", "structure": {"cell": {"a": 4.239, "c": 10.224}, "sites": [["La", "1a", 0, 0, 0], ["La", "1b", 0.5, 0.5, 0.4958], ["Ru", "2c", 0.5, 0, 0.2482], ["Ru", "2c", 0.5, 0, 0.7581], ["Ge", "1a", 0, 0, 0.364], ["Ge", "1a", 0, 0, 0.6351], ["Ge", "1b", 0.5, 0.5, 0.1338], ["P", "1b", 0.5, 0.5, 0.8552]], "relaxed_in": "r²SCAN", "starting_structure": "a calculated one, made by putting other elements into a structure from the Materials Project or the Crystallography Open Database and relaxing it with the learned potential PET-OMat"}, "values": {"sites": {"La1": {"Vzz_1e21_V_per_m2": -15.3, "asymmetry": 0.0, "Vzz_axis": "along c", "isotope": "139La", "quadrupole_coupling_size_MHz": 76.1, "highest_NQR_line_MHz": 16.3}, "La2": {"Vzz_1e21_V_per_m2": -14.1, "asymmetry": 0.0, "Vzz_axis": "along c (towards a neighbouring P)", "isotope": "139La", "quadrupole_coupling_size_MHz": 70.3, "highest_NQR_line_MHz": 15.1}, "Ru1": {"Vzz_1e21_V_per_m2": 5.24, "asymmetry": 0.06, "isotope": "101Ru", "quadrupole_coupling_size_MHz": 58.2, "highest_NQR_line_MHz": 17.5}, "Ru2": {"Vzz_1e21_V_per_m2": 1.02, "asymmetry": 0.98, "isotope": "101Ru", "quadrupole_coupling_size_MHz": 11.4, "highest_NQR_line_MHz": 3.02}, "Ge1": {"Vzz_1e21_V_per_m2": 9.26, "asymmetry": 0.0, "isotope": "73Ge", "quadrupole_coupling_size_MHz": 43.9, "highest_NQR_line_MHz": 7.31}, "Ge2": {"Vzz_1e21_V_per_m2": 4.8, "asymmetry": 0.0, "isotope": "73Ge", "quadrupole_coupling_size_MHz": 22.8, "highest_NQR_line_MHz": 3.79}, "Ge3": {"Vzz_1e21_V_per_m2": 11.5, "asymmetry": 0.0, "isotope": "73Ge", "quadrupole_coupling_size_MHz": 54.6, "highest_NQR_line_MHz": 9.09}, "P": {"Vzz_1e21_V_per_m2": 3.4, "asymmetry": 0.0}}}, "ground_state": {"method": "r²SCAN", "program": "dft", "energy_above_hull_meV_per_atom": 3, "magnetic_order": "none"}, "notes_on_the_results": {"notes": ["At Ru1, Ru2, Ge1, Ge2, Ge3 and P, a coarser mesh of k-points may change the gradient by up to a quarter, or by 0.04 × 10²¹ V/m² where it is small.", "Where the asymmetry is near 1, Vzz's sign and axis say little."]}, "run_times": {"this_property": ["r²SCAN single point with electric field gradients (10 atoms, 2,250 k-points): 33 s on 16 vCPUs (AMD EPYC).", "r²SCAN single point with electric field gradients (10 atoms, 968 k-points): 48 s on 4 vCPUs (AMD EPYC).", "Together these used 12 vCPU-minutes."]}}